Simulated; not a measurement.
{"formula": "Sr4PdO6", "space_group": "R-3c", "property": "lattice thermal conductivity", "of": {"temperature_K": 600}, "method": {"name": "the phonons' Boltzmann equation with three-phonon, four-phonon and isotope scattering, and wave-like tunnelling between branches, on forces from r²SCAN", "program": "The DFT code, phono3py 4.13 and FourPhonon 1.3, with our own scripts for the force constants", "known_error": "In our test of r²SCAN near 300 K on 7 crystals with such strongly damped phonons, it was typically a factor of 1.4 from the measured value, and mostly too low."}, "notes": ["The crystal is taken as perfectly ordered, and any mixing of its elements on one kind of site, as in a solid solution, would usually lower the conductivity, and greatly if their masses differ widely.", "The conductivity is a mean over directions, for the perfect lattice as it is at 0 K, whether or not that survives to this temperature.", "The force constants were fitted to the forces in 64 randomly displaced supercells, with Born charges found by perturbation theory with r²SCAN.", "The strongest bonds set the cubic forces' share, which says little of a loosely held atom.", "The carriers' medians are weighted by the heat that each mode carries, and that of the free path needn't be the product of the other two. These medians follow whichever modes still carry the heat, so more scattering can raise them.", "Branches are counted from the lowest at each wavevector.", "The phonons' mesh has 375 wavevectors, and a listed mode's share of the heat is that of all its equivalent wavevectors together. The modes nearest Γ also stand for the longer waves that the mesh misses, so their shares, and those of the lowest frequencies, depend on the mesh.", "Tunnelling between branches is in the conductivity, and is left out of the shares of the heat and of the medians.", "The grains' walls are taken to scatter every phonon. The values by axis within one grain have the bulk crystal's tunnelling.", "An element's sites are numbered in the order in which the structure lists them.", "Wavevectors q are in the reciprocal axes of the conventional cell.", "The remaining notes are on the crystal's structure and ground state.", "In our tests on compounds of Rh, Ir, Pd, Pt or Au with oxygen or a halogen, the gap in r²SCAN was typically 30 to 50% narrower than HSE06's, which may itself be too wide."], "caution": "Some of these results are doubtful; see the notes after them.", "structure": {"cell": {"a": 9.724, "c": 11.901}, "sites": [["Sr", "6a", 0, 0, 0.25], ["Sr", "18e", 0.3696, 0, 0.25], ["Pd", "6b", 0, 0, 0], ["O", "36f", 0.0271, 0.1848, 0.4004]], "relaxed_in": "r²SCAN", "starting_structure": "a calculated one from the Materials Project"}, "values": {"conductivity_W_per_m_K": 2.1, "conductivity_by_axis_W_per_m_K": {"a": 1.9, "b": 1.9, "c": 2.4}, "isotopically_pure_conductivity_W_per_m_K": 2.1, "conductivity_in_100_nm_grains_W_per_m_K": 1.8, "conductivity_by_axis_within_one_100_nm_grain_W_per_m_K": {"a": 1.7, "b": 1.7, "c": 2.1}, "frequency_below_which_heat_is_carried_in_100_nm_grains_cm-1": {"50%": 75, "90%": 228}, "percent_of_heat_by_the_lowest_three_branches_in_100_nm_grains": 57, "lattice_thermal_diffusivity_mm2_per_s": 0.77, "isochoric_heat_capacity_MJ_per_m3_K": 2.68, "heat_carriers": {"median_free_path_nm": 9.1, "median_speed_km_per_s": 2.8, "median_lifetime_ps": 2.8, "percent_of_heat_capacity_that_carries_half_the_heat": 0.93}, "frequency_below_which_heat_is_carried_cm-1": {"50%": 66, "90%": 205}, "percent_of_heat_by_frequency_cm-1": {"0 to 50": 36, "50 to 100": 35, "100 to 150": 13, "150 to 200": 6, "200 to 250": 4, "250 to 300": 1, "300 to 350": 1, "350 to 400": 1, "over 400": 4}, "percent_of_heat_by_branch": {"1": 19, "2": 22, "3": 22, "4": 4, "5": 4, "6": 1, "7 to 66": 27}, "modes_that_carry_the_most_heat": [{"branch": 3, "at": "q = (1/5, 0, 0)", "equivalent_wavevectors": 6, "frequency_cm-1": 43, "speed_km_per_s": 5.3, "lifetime_ps": 8.8, "percent_of_heat": 6.3}, {"branch": 1, "at": "q = (1/5, 0, 0)", "equivalent_wavevectors": 6, "frequency_cm-1": 23, "speed_km_per_s": 2.9, "lifetime_ps": 18, "percent_of_heat": 3.9}, {"branch": 3, "at": "q = (0, 0, 1/5)", "equivalent_wavevectors": 2, "frequency_cm-1": 34, "speed_km_per_s": 6.0, "lifetime_ps": 18, "percent_of_heat": 3.9}, {"branch": 3, "at": "q = (1/5, 0, 1/5)", "equivalent_wavevectors": 6, "frequency_cm-1": 54, "speed_km_per_s": 5.3, "lifetime_ps": 4.7, "percent_of_heat": 2.7}, {"branch": 3, "at": "q = (0, 1/5, 1/5)", "equivalent_wavevectors": 6, "frequency_cm-1": 52, "speed_km_per_s": 5.2, "lifetime_ps": 4.8, "percent_of_heat": 2.7}, {"branch": 2, "at": "q = (1/5, 0, 0)", "equivalent_wavevectors": 6, "frequency_cm-1": 25, "speed_km_per_s": 3.1, "lifetime_ps": 10, "percent_of_heat": 2.5}, {"branch": 2, "at": "q = (0, 1/5, 1/5)", "equivalent_wavevectors": 6, "frequency_cm-1": 32, "speed_km_per_s": 3.2, "lifetime_ps": 12, "percent_of_heat": 2.4}, {"branch": 2, "at": "q = (1/5, 0, 1/5)", "equivalent_wavevectors": 6, "frequency_cm-1": 31, "speed_km_per_s": 3.1, "lifetime_ps": 11, "percent_of_heat": 2.3}], "heat_capacity_weighted_anharmonic_linewidth_percent_of_frequency": 4.2, "cubic_forces_at_classical_thermal_displacements_percent_of_harmonic": 22, "four_phonon_percent_of_heat_carrying_phonons_scattering": 10, "tunnelling_percent_of_conductivity": 24}, "ground_state": {"method": "r²SCAN", "program": "dft", "energy_above_hull_meV_per_atom": 0, "magnetic_order": "none"}, "notes_on_the_results": {"notes": ["The conductivity would be 9% higher without four-phonon scattering, and unchanged in the relaxation-time approximation.", "Our own correction for the longest sound waves, which phono3py's mesh samples poorly, gives 10% of the conductivity.", "Tunnelling isn't calculated again for the mean values without four-phonon scattering, with one isotope of each element and in grains, but is held at 0.49 W/(m K).", "By the fitted force constants, the lowest optical mode at Γ is 81 cm⁻¹, with 87% of its kinetic energy on Sr (60% on Sr1 and 27% on Sr2) and 13% on O; and the lowest mode of the waves that double the cell, at q = (1/2, 0, 1/2), is 62 cm⁻¹, moving the atoms mostly perpendicular to c, with 79% of its kinetic energy on Sr (52% on Sr2 and 27% on Sr1) and 12% on O.", "At 600 K its phonons are strongly damped. Heat then also shifts their frequencies, which is left out, and can change the value by a third or more.", "A separate calculation of its harmonic spectrum, by frozen waves, found no imaginary mode at its own wavevectors."]}, "run_times": {"this_property": ["Drawing of randomly displaced supercells: 3 s on 4 vCPUs (AMD EPYC).", "r²SCAN single point, 66 runs: from 9 s (66 atoms, 4 k-points) to 42 s (110 atoms, 2×2×2 k-mesh) on 16 vCPUs (AMD EPYC), summing to 20 min.", "r²SCAN single point, 2 runs (88 atoms, 2 k-points): 28 to 30 s each on 4 vCPUs (AMD EPYC).", "r²SCAN DFPT permittivity and Born charges with their ground state (22 atoms, 54 k-points, further k-points of its own for the field's response): 17 s on 16 vCPUs (AMD EPYC).", "phono3py and FourPhonon, phonon Boltzmann transport with three-phonon scattering and randomly sampled four-phonon processes, after a fit of force constants to given forces (22 atoms, 375 three-phonon q-points): 5.4 min on 16 vCPUs (AMD EPYC).", "Together these used 7.0 vCPU-hours."]}}